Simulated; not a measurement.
{"film": "amorphous In–Ga–Zn oxide (In:Ga:Zn = 3:2:1)", "defect": "one added H", "series": "Added H atoms in amorphous In–Ga–Zn oxide (In:Ga:Zn = 3:2:1), from site to site", "method": "Plane-wave PAW DFT in our DFT code, at the one k-point (¼, ¼, ¼) and at the film's own fixed lattice. r²SCAN found the structures, with the middle of a smooth cutoff at 330 eV in the searches and then at 540 eV. HSE06, DD-PBE0 and HISS are single points at those structures, at 510 eV. DD-PBE0 has 1/ε∞ = 0.267 of exact exchange, by the film's calculated ε∞, and HISS is a double range-separated hybrid. An even number of electrons was relaxed without spin, and then tested for a lower magnetic state in r²SCAN, but in the hybrids only at saddles with a narrow gap. \"HSE06, relaxed\" is no single point, but has each structure converged again in HSE06. At each charge DFT relaxed starting structures about the site, and for a full shell that stayed there a learned potential proposed more. The lowest form at the site was taken, which needn't be the lowest in the cell. Where hops were searched, it then settled, step by step, into any lower minimum that it reaches with its electrons kept, either over less than 0.2 eV or, if that minimum is no hop away, by a way no higher than its lowest hop. Values are for the settled form unless they say otherwise. H was searched throughout one sphere, of radius 3.5 Å about an O, so its forms lie at different places. At +1 it's a hydroxyl. At −1 it was searched as H⁻ on metal, and separately as a hydroxyl beside two electrons that metals trap within 4.2 Å of the H, and a level takes the lower of those in each method unless it says otherwise. That second search mostly began by drawing two metals together as the O between them made way. It had no learned potential, hops or settling, so how fast its form arises is unknown, and charge 0 wasn't started from it. A formation energy has the Fermi level at the conduction edge, counts O from ½O₂ and H from ½H₂ at rest, and has Kumagai and Oba's correction for a charge's images. A level (q/q′) is the Fermi level at which those charges tie. Levels are counted from the same method's conduction edge in the perfect cell, with its atoms at rest, so a negative one is in the gap and a positive one in the band. That edge is at Γ, from a 2×2×2 mesh. Electrons that spread over more than a quarter of the atoms are the band's, and give no value. Atoms' shares and charges, lengths and harmonic wavenumbers are r²SCAN's. A free energy adds the ideal gas and three modes for each atom that comes or goes, and no other change in the film's vibrations or edges. To see whether the glass itself had relaxed, each full shell's form was undone, with any missing O put back in the best of up to 25 holes. A form one hop away wasn't, and may include such a gain. It's the end of one of the lowest few hops, and others may end lower. In, Ga and Zn count as bonded to O within 2.65, 2.35 and 2.5 Å, and to H within 2.45, 2.2 and 2.25. A bond to O is broken or made if it passes that by 0.15 Å on both sides. Coordinates are in Å from the O, the vacant site, the H or the middle of two H.", "film's_making": "The film is modelled by 8 cubic, periodic and stoichiometric cells of 174 atoms, with no surface and no hydrogen of their own. A learned potential cooled each from a melt, at 10 K/ps from 1,900 to 700 K, at no pressure. r²SCAN relaxed the cells to zero pressure, though a cube keeps a shear stress of about 1 GPa, and aged them: it put a vacancy (neutral, and +2) or a proton at each O, or a hydride beside each metal atom, relaxed, undid that and relaxed again, and kept any form that was over 0.04 eV lower with no O–O or metal–metal bond. A wider search can still find lower ones. A sputtered or ALD film isn't made so, and its structure may differ.", "known_errors": "At 34 sites r²SCAN's search was repeated with twice the effort and another seed. Of their 60 forms, 49 kept their energy within 0.05 eV. Seven came out lower, by up to 0.4 eV (about 30% of r²SCAN's gap), and four higher, by up to 0.75. Forms in five compositions were relaxed again in cells eight times as large, in r²SCAN at the lower cutoff and with no new search. Some bare vacancies then gave their electrons to the band, and fell by 0.4 to 1.5 eV (30% of r²SCAN's gap or more), so the small cell can hold forms that a film wouldn't. They were all three neutral ones whose filled level lay within 0.3 eV of the conduction edge, three of 13 from there to 0.7, and seven of nine at +1 within 0.6, but none of 13 deeper forms. With electrons kept at the defect, 39 levels moved by 0.05 eV (root mean square; 4% of that gap), and 81 formation energies by 0.06, but 20 others, in which more than five atoms move over 0.5 Å, by 0.18 (15%). At the same structures, 16 r²SCAN levels differed in VASP by 0.04 eV, and 40 formation energies by 0.07 (root mean squares; 3 and 5% of the gap). From each method's conduction edge, 29 levels lay on average 0.57 eV higher in r²SCAN than in the RPA with G₀W₀'s edge, and 0.40 higher in HSE06 (19 and 14% of G₀W₀'s gap). DD-PBE0's and HISS's differed from the RPA's by 2 and 5% of it (root mean squares), though their gaps are 17% wider. Those tests were made before the hydroxyl was searched at −1. With about twice the starts its energy stayed within 0.05 eV at 17 of 24 sites, fell at six, by up to 0.3 eV (about 25% of r²SCAN's gap), and rose at one, by 0.4. A site then also starts from the whole cell's other minima, which lowered about one in eight, by a median of 0.3 eV and up to 1.2. Others may be missed by as much. In cells eight times as large, 20 forms with two electrons trapped beside one H were relaxed again too. Five of the nine whose filled level lay over r²SCAN's conduction edge or within 0.3 eV of it gave them to the band, but none of 11 deeper ones. With their electrons kept, their levels moved by 0.05 eV (root mean square; 3% of r²SCAN's gap). With the hydroxyl, 13 r²SCAN levels differed in VASP by 0.02 eV (2% of the gap), and 11 lay on average 0.57 eV over the RPA's, HSE06's 0.36 over, DD-PBE0's 0.04 under and HISS's 0.06 over (19, 12, 1 and 2% of G₀W₀'s gap). The correction for images puts its whole charge at the H, which by a model of two point charges lowers its level by about 0.02 eV.", "lab_check": "We found no measured thermodynamic level or formation energy of this defect in an amorphous film, so those and their trends with composition are unchecked. r²SCAN and HSE06 make H a shallow donor in crystalline ZnO, In₂O₃ and β-Ga₂O₃, as H or muonium is observed to be, while DD-PBE0 and HISS put its (+1/−1) level 0.3 eV under β-Ga₂O₃'s conduction edge. In dense amorphous InGaZnO₄ each method makes the lowest H⁺ stabler than the lowest H⁻ up to the conduction edge, in all eight cells, and in HSE06 no neutral atom was stable at any of 58 sites, as measured carriers and muons imply. A hydroxyl beside two trapped electrons, which was searched after that check, is stabler than the cell's lowest H⁺ at the edge in one of them in DD-PBE0 and HISS, and in none in r²SCAN or HSE06. With no bar set, H⁻'s filled level there (at the 50 or so sites where it stood out from the valence band) was on average 27% shallower in HSE06 than a measured state that grows with H but may be OH's, and 3 to 6% deeper in HISS and DD-PBE0. Five of hydrogen's harmonic wavenumbers in crystalline ZnO and In₂O₃ were 5.3% from measured ones in r²SCAN (root mean square, with the stretches' anharmonicity taken out), which just misses our bar of 5%. HSE06's gap of amorphous InGaZnO₄ is 21% under measured ones, and DD-PBE0's and HISS's are 8 to 9% over.", "cell": {"atoms": "In36 Ga24 Zn12 O102", "side_Å": 13.07, "film's_density_g/cm³": 6.15}, "site": "cell 1, site 159, an O that was chosen at random, apart from its cell's others", "cell's_gap_eV": {"r²SCAN": 1.32, "HSE06": 2.41, "DD-PBE0": 3.26, "HISS": 3.31, "HSE06, relaxed": 2.5}, "calculated_static_permittivity_in_the_correction": 14.0, "charges": [{"charge": "+1", "starting_structures": "57, of which 14 went to another place or bonding", "hydrogen_is": "a hydroxyl", "hydrogen": [{"nearest_O_Å": 0.985, "next_O_Å": 1.75, "between_those_O_Å": 2.72, "nearest_O's_metals": "In at 2.15 Å (6 O), In at 2.19 Å (5 O), Zn at 2.42 Å (5 O)", "Bader_charge_e": 0.6}], "from_the_chosen_site_Å": 3.03, "film's_change": {"furthest_move": "O by 0.60 Å", "move_over_0.5_Å": "1 O", "bonds_broken": "1 Ga–O"}, "atoms_within_3.5_Å_xyz": "H 0.00 0.00 0.00; O -0.52 -0.66 -0.52; O 0.69 1.07 1.19; In -2.24 -0.61 0.77; In 0.88 -2.34 -0.67; Ga 2.25 0.00 1.37; O 1.00 1.75 -1.71; O 1.65 -1.73 1.14; Ga 0.87 2.50 -0.05; Zn -0.05 0.35 -2.67; O 1.35 -1.06 -2.50; O -1.69 0.46 2.51; O -2.87 1.38 0.01; O 3.26 0.52 -0.03; Ga -0.10 1.53 2.93; O -1.49 -2.20 2.27", "H's_wavenumbers_cm⁻¹": [3321, 1091, 849], "formation_energy_eV": {"r²SCAN": -0.66, "HSE06": -0.51, "DD-PBE0": -0.16, "HISS": -0.24, "HSE06, relaxed": -0.47}, "of_which_the_images'_correction_in_r²SCAN_eV": 0.1, "a_lower_form_one_hop_away": {"hop": "the proton moves to another O", "barrier_in_r²SCAN_eV": 0.73, "formation_energy_eV": {"r²SCAN": -1.06, "HSE06": -0.84, "DD-PBE0": -0.47, "HISS": -0.44, "HSE06, relaxed": -0.78}}}, {"charge": "0", "searched_without": "any start from the hydroxyl beside trapped electrons, which with one electron may be a form too, and the lowest", "starting_structures": "2, of which 2 gave electrons to the conduction band", "no_form": "r²SCAN found none here, and the hybrids weren't tried."}, {"charge": "−1", "searched_as": "H⁻ on metal", "starting_structures": "45, of which 5 went to another place or bonding and 13 gave electrons to the conduction band", "hydrogen_is": "H on metal", "hydrogen": [{"nearest_O_Å": 2.359, "its_metals": "In at 1.86 Å (6 O), In at 1.92 Å (5 O)", "Bader_charge_e": -0.43}], "from_the_chosen_site_Å": 2.15, "film's_change": {"furthest_move": "O by 0.29 Å"}, "atoms_within_3.5_Å_xyz": "H 0.00 0.00 0.00; In 0.54 1.31 -1.20; In -1.81 -0.48 -0.42; O -1.43 -0.06 1.88; O 2.17 -0.45 -1.01; O -0.77 -1.98 -1.52; Zn 0.23 -1.05 2.44; O -1.61 1.14 -1.82; O -0.29 2.65 0.38; O 1.22 -2.18 1.27; In -1.16 2.03 2.18; In 0.18 -3.26 -0.23; O 2.41 2.21 -0.35; Ga 2.73 -1.85 0.25; In 1.57 -1.40 -2.76; O 0.76 0.59 -3.34", "H's_wavenumbers_cm⁻¹": [1399, 1128, 769], "highest_filled_Kohn–Sham_level_with_over_8%_on_H,_where_near_or_over_the_valence_edge_eV": {"r²SCAN": -0.97, "HSE06": -1.82, "DD-PBE0": -2.66, "HISS": -2.62, "HSE06, relaxed": -1.96}, "formation_energy_eV": {"r²SCAN": 1.36, "HSE06": 1.15, "DD-PBE0": 0.77, "HISS": 0.71, "HSE06, relaxed": 1.1}, "of_which_the_images'_correction_in_r²SCAN_eV": 0.1, "to_add_for_a_free_energy_eV": {"for its H, against 0.05 bar of H₂": {"100 °C": 0.32}}}, {"charge": "−1", "searched_as": "a hydroxyl beside two trapped electrons", "starting_structures": "101, of which 47 gave electrons to the conduction band, 7 went to another place or bonding and 6 trapped their charge elsewhere in the film. The structure given was relaxed from a minimum of another search in this cell", "hydrogen_is": "a hydroxyl", "hydrogen": [{"nearest_O_Å": 0.969, "next_O_Å": 2.3, "between_those_O_Å": 3.16, "nearest_O's_metals": "In at 2.30 Å (6 O), In at 2.31 Å (5 O), In at 2.36 Å (6 O)", "Bader_charge_e": 0.55}], "trapped_electrons": {"of_the_highest_filled_level": "In with 4 O has 18% (and gains 0.56 e), In with 5 O has 18% (and gains 0.53 e)", "closest_of_those_metals": "In–In at 2.88 Å, against 3.43 in the perfect film"}, "from_the_chosen_site_Å": 2.69, "film's_change": {"furthest_move": "O by 2.99 Å", "move_over_0.5_Å": "5 O, 1 In and 1 Zn", "bonds_broken": "5 In–O and 1 Zn–O", "bonds_made": "2 In–O, 1 Ga–O and 1 Zn–O"}, "atoms_within_3.5_Å_xyz": "H 0.00 0.00 0.00; O -0.97 0.05 0.00; O 1.92 -0.22 1.25; In -0.88 -2.10 0.80; O 0.84 2.33 -0.06; O 0.48 -2.32 -0.83; Ga 2.23 1.14 -0.02; In -1.07 2.18 -0.88; O -0.39 -0.90 2.54; In -1.62 0.86 2.11; O 2.33 0.41 -1.70; Zn 1.21 -1.01 -2.62; Ga 1.19 0.24 2.97; O -1.59 2.72 1.10; O 0.15 1.76 3.00", "H's_wavenumbers_cm⁻¹": [3686, 972, 556], "trapped_electrons'_Kohn–Sham_level_eV": {"r²SCAN": -0.39, "HSE06": -0.97, "DD-PBE0": -1.75, "HISS": -1.49}, "formation_energy_eV": {"r²SCAN": 1.2, "HSE06": 0.91, "DD-PBE0": 0.55, "HISS": 0.63}, "of_which_the_images'_correction_in_r²SCAN_eV": 0.06, "relaxed_at_+1,_in_r²SCAN_at_the_lower_cutoff": {"over_the_form_given_at_+1_eV": 1.43, "film's_furthest_atom_from_its_first_place_Å": 2.88}}], "level_(+1/−1)_from_the_conduction_edge_eV": {"r²SCAN": 0.93, "HSE06": 0.71, "DD-PBE0": 0.35, "HISS": 0.43}, "that_level_with_each_form_at_−1_eV": {"searched as H⁻ on metal": {"r²SCAN": 1.01, "HSE06": 0.83, "DD-PBE0": 0.46, "HISS": 0.47, "HSE06, relaxed": 0.78}, "searched as a hydroxyl beside two trapped electrons": {"r²SCAN": 0.93, "HSE06": 0.71, "DD-PBE0": 0.35, "HISS": 0.43}}, "that_level_with_the_lower_forms_one_hop_away_eV": {"r²SCAN": 1.13, "HSE06": 0.88, "DD-PBE0": 0.51, "HISS": 0.53}, "stable_charge_at_the_conduction_edge,_before_any_hop": {"r²SCAN": "+1", "HSE06": "+1", "DD-PBE0": "+1", "HISS": "+1"}, "those_methods_agree_on_it": true, "notes": ["In the second form at −1, relaxing in HSE06 led to another structure, with a move of 0.6 Å, so that has no value.", "In the second form at −1, the film doesn't go back once the defect is undone, but in r²SCAN stays 1.74 eV over where it began."], "note_on_the_runs": "A run of rough relaxations has up to four, with the time of all and the steps of the longest.", "run_times": ["rough r²SCAN relaxations of a search, in our DFT code, 31 runs (174 to 175 atoms): 73 to 646 s each on 8 vCPUs (AMD EPYC).", "relaxations with a learned potential, and not DFT, 2 runs (175 atoms): 4 to 5 s each on one shared H100.", "r²SCAN relaxation and single point, in our DFT code, 4 runs (174 to 175 atoms): 155 to 230 s each on 8 vCPUs (AMD EPYC).", "single points in HSE06, DD-PBE0, HISS, with the search for lower states, in our DFT code, 3 runs (174 to 175 atoms): 38 to 40 s each on one H200.", "HSE06 relaxation and single point, in our DFT code, 3 runs (174 to 175 atoms): 20 to 31 s each on one H200.", "r²SCAN force constants by finite differences, in our DFT code, 3 runs (175 atoms): 155 to 389 s each on 8 vCPUs (AMD EPYC).", "the molecule H₂ in each method, in our DFT code (2 atoms): 179 s on 8 vCPUs (AMD EPYC).", "rough r²SCAN relaxations of a search, in our DFT code, 28 runs (174 to 175 atoms): 146 to 2,572 s each on 4 vCPUs (AMD EPYC, Intel Xeon).", "single points in HSE06, DD-PBE0, HISS, with the search for lower states, in our DFT code (175 atoms): 40 s on one H100.", "HSE06 relaxation and single point, in our DFT code (175 atoms): 35 s on one H100.", "rough r²SCAN relaxations of a search, in our DFT code (174 atoms): 8 s on one H200.", "r²SCAN relaxation and single point, in our DFT code (174 atoms): 12 s on one H200.", "single points in r²SCAN, HSE06, DD-PBE0, HISS, with the search for lower states, in our DFT code (174 atoms): 121 s on one H200.", "single points in HSE06, with the search for lower states, in our DFT code (174 atoms): 51 s on one H200."]}